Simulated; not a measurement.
{"formula": "Ba2BiSbO6", "space_group": "R-3", "property": "dielectric response", "method": {"name": "r²SCAN perturbation theory, at 0 K", "program": "dft", "known_error": "In our tests of r²SCAN on salts of Pb or Bi, without spin–orbit coupling, the static permittivity was typically 17% from the measured one and up to 68% (12 crystals), and no electronic permittivity under 10 was compared with a measurement."}, "notes": ["The indices and the reflectance, at normal incidence, hold well below the gap and above the vibrations, and the polarisability is by Clausius and Mossotti's relation. A single permittivity is a mean over directions, and the single index and the reflectance follow from the mean electronic permittivity. The principal indices are listed lowest first, and the birefringence is their spread.", "Tensors have x along a and y in the plane of a and b, and a Born tensor is that of the atom at its site's listed position, with a row for each direction of the field.", "The listed frequencies are harmonic, at Γ and transverse, with each degenerate set given once. Stability away from Γ wasn't calculated.", "The remaining notes are on the crystal's structure and ground state.", "With spin–orbit coupling a gap in r²SCAN is usually too narrow, so it needn't be nearer the real one than the gap without."], "caution": "Some of these results are doubtful; see the notes after them.", "values": {"static_permittivity": 30.7, "electronic_permittivity": 4.9, "ionic_permittivity": 25.8, "refractive_index": 2.21, "principal_refractive_indices": [2.193, 2.224, 2.224], "birefringence": 0.031, "reflectance_below_the_gap": 0.143, "electronic_polarisability_Å3_per_formula_unit": 21.2, "static_permittivity_tensor": [[28.7, 0, 0], [0, 28.7, 0], [0, 0, 34.7]], "electronic_permittivity_tensor": [[4.95, 0, 0], [0, 4.95, 0], [0, 0, 4.81]], "born_charges_e": [{"site": "Ba", "mean": 2.74, "tensor": [[2.78, -0.01, 0], [0.01, 2.78, 0], [0, 0, 2.64]]}, {"site": "Bi", "mean": 4.88, "tensor": [[4.99, -0.18, 0], [0.18, 4.99, 0], [0, 0, 4.67]]}, {"site": "Sb", "mean": 5.77, "tensor": [[5.74, 0.49, 0], [-0.49, 5.74, 0], [0, 0, 5.85]]}, {"site": "O", "mean": -2.69, "tensor": [[-3.04, -0.74, 0.94], [-0.64, -2.39, 0.61], [0.97, 0.57, -2.63]]}], "infrared_active_frequencies_cm-1": [96, 112, 140, 144, 211, 252, 299, 309, 504, 511], "permittivity_that_each_adds": [4.33, 1.96, 4.0, 10.4, 0.12, 0.08, 0.84, 2.12, 0.68, 1.26], "other_optical_frequencies_cm-1": [25, 93, 112, 150, 329, 349, 526, 685], "highest_polar_longitudinal_frequency_cm-1": 649}, "structure": {"cell": {"a": 6.08, "c": 14.73}, "sites": [["Ba", "6c", 0, 0, 0.251], ["Bi", "3a", 0, 0, 0], ["Sb", "3b", 0, 0, 0.5], ["O", "18f", 0.027, 0.4679, 0.2448]], "relaxed_in": "r²SCAN", "starting_structure": "a measured one from the Crystallography Open Database"}, "ground_state": {"method": "r²SCAN", "program": "dft", "energy_above_hull_meV_per_atom": 0, "magnetic_order": "none"}, "notes_on_the_results": {"notes": ["The k-mesh may be coarse for the vibrations. It wasn't refined further, since a small error in their forces would change the static permittivity by under 4%.", "Of the 25.8 that the ions add to the mean permittivity, 10.4 comes from the vibration at 144 cm⁻¹ (kinetic energy 44% O, 41% Bi and 14% Sb), 4.33 from that at 96 cm⁻¹ (59% Ba, 20% O, 11% Sb and 11% Bi) and 4.00 from that at 140 cm⁻¹ (56% Bi and 34% O). The polar vibrations' mean frequency, weighted by what each adds and taken over inverse squares, is 137 cm⁻¹.", "The lowest optical vibration's kinetic energy is 92% O, and the highest one's 100% O.", "The lowest vibration at Γ, at 25 cm⁻¹, is too near zero to tell whether the crystal would distort.", "The structure's symmetry forbids piezoelectricity.", "The remaining notes are on the crystal's structure and ground state.", "Without spin–orbit coupling, a wide gap in r²SCAN of an oxide of Bi is typically within about 10% of the measured edge of absorption."]}, "run_times": {"this_property": ["r²SCAN DFPT Γ-point phonons, permittivity and Born charges with their ground state (10 atoms, 4×4×4 k-mesh, further k-points of its own for the field's response): 26 s on 16 vCPUs (AMD EPYC)."]}}